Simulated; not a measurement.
{"material": "perovskite CaTiO₃ with 1 In for Ti and 1 Ta for Ti in 8 formula units, in the lowest arrangement found, stress-free", "wanted": "its permittivity, soft modes and gap, as a capacitor's dielectric", "series": ["perovskite ATiO₃ with 1 In for Ti and 1 Ta for Ti in 8 formula units, in the lowest arrangement found, stress-free: A changes", "perovskite CaTiO₃ with 1 M for Ti and 1 Ta for Ti in 8 formula units, in the lowest arrangement found, stress-free: M changes", "perovskite CaTiO₃ with 1 In for Ti and 1 M for Ti in 8 formula units, in the lowest arrangement found, stress-free: M changes", "perovskite CaTiO₃ with 1 In for Ti in 8 formula units, made neutral, in the lowest arrangement found, stress-free: what makes it neutral changes"], "method": "Plane-wave PAW DFT in VASP 6.6.1 (a patched build, r10), at 0 K and without spin, in a neutral periodic cell, Ca₈Ti₆InTaO₂₄. It has a cutoff of 600 eV, mostly the GW potentials, a correction for Pulay stress, and 8 k-points, moved a quarter of a step off Γ. The learned potential PET-MAD relaxed all 3 distinct arrangements of the added and missing atoms. It then searched for distortions from 40 shaken starts, and PBEsol relaxed its lowest 3 minima and went on from the lowest. As the cell repeats, its added Ta and In atoms form endless rows of sites under 4 Å apart. Each functional relaxed the atoms and the lattice itself, and went on downhill wherever a vibration at Γ was unstable, alone or with a strain, whose stiffness was taken from the learned potential. So only distortions with this cell's period were tried. Force constants are by central differences: along all 117 directions in PBEsol, and along the soft and polar ones (18 in r²SCAN+rVV10 and 23 in the LDA) in the others, with PBEsol's between the rest. Optical permittivities and Born charges are by perturbation theory, which VASP doesn't have for meta-GGAs. So each permittivity that is labelled r²SCAN+rVV10 has that functional's structure and forces, but PBEsol's optical part and Born charges on that structure. For fields of 1 MV/cm, the atoms are relaxed at fixed strain under the field's forces on their zero-field Born charges, with the symmetry that the field leaves. Gaps are on a finer mesh through Γ. A hybrid's is for the r²SCAN+rVV10 structure, as PBEsol's gap there plus the hybrid's change from it on a coarse mesh. The dielectric-dependent hybrid is PBE0 with its share of exact exchange set to 1 over PBEsol's mean optical permittivity there.", "definitions": "Permittivities are relative and at fixed strain, for one domain with classical ions at 0 K, and have no part from moving walls, hopping defects or carriers. a, b and c are the conventional axes of the ideal perovskite structure, as this cell deforms them. Where it shears them, values along a, b and c are along the three perpendicular directions that lie nearest to them. A mean is a third of the trace. A numerical range is for every force constant being 0.1 eV/Å² stiffer or softer, and a permittivity is given as over a value where a direction that carries a dipole is too flat to resolve. The permittivity between two fields is the change in electric displacement over the change in field, each applied to the relaxed cell. An axis's soft mode is the lowest transverse vibration that gives at least a tenth of the ions' permittivity along it, or else the one that gives most. Where several give about a tenth, a slight change in the forces can change which that is. A negative frequency is an imaginary one. A polar distortion is one that allows a polarisation which the ions on their ideal sites wouldn't, and may be only a dopant's off-centring. Shifts are from the nearest ideal sites, less the anions' mean shift. Their polarisation has no part from the electrons, and includes that of the atoms that move around a dopant or vacancy, which isn't ferroelectricity. Space groups hold within 0.012 Å, and coordinations are Hoppe's effective ones. A cell's framework is the bonds of the cations on Ti's sites, up to 1.3 times each one's mean length. The cell counts as its phase while it keeps most of the ideal framework's bonds, gains few others, and keeps roughly its shape, so it may be tilted, distorted, or rebuilt around a dopant.", "known_errors": ["Against measurements, where the first method is judged by marks that were set beforehand. In these checks alone, a cell with any polar distortion counts as having a 1/ε of 0, since none of the measured crystals is ferroelectric.", "1/ε of titanates and KTaO₃ at room temperature, in r²SCAN+rVV10, PBEsol and the LDA: 5 values are off by a mean 46%, 61% and 32%, or with signs −43%, −61% and −12% (mark 20%). That misses. Scored again afterwards, with each polar cell's own permittivity: 5 values are off by a mean 36%, 42% and 32%, or with signs −33%, −41% and −12%.", "1/ε of rutile, titanates and BaZrO₃ under 50 K, in r²SCAN+rVV10, PBEsol and the LDA: 6 values are off by a mean 32%, 49% and 31%, or with signs −27%, −49% and −2.7% (mark 20%). That misses.", "1/ε between undoped oxides or their axes, in r²SCAN+rVV10, PBEsol and the LDA: 20 changes are off by 23%, 24% and 26% of their mean size (mark 50%); the sign is right in 20, 20 and 20 of 20 (mark 80%). That passes. Scored again afterwards, with each polar cell's own permittivity: 20 changes are off by 24%, 26% and 26% of their mean size; the sign is right in 20, 19 and 20 of 20.", "1/ε with doping or alloying, in rutile, perovskites and MgO, where Al in rutile has only a sign, in r²SCAN+rVV10, PBEsol and the LDA: 7 changes are off by 132%, 122% and 136% of their mean size (mark 50%); the sign is right in 8, 5 and 7 of 10 (mark 80%). That misses. Scored again afterwards, with each polar cell's own permittivity: 7 changes are off by 62%, 72% and 63% of their mean size; the sign is right in 8, 6 and 7 of 10.", "Whether a crystal, alloy or strained film is ferroelectric when cold, in r²SCAN+rVV10, PBEsol and the LDA: it's right in 17, 15 and 17 of 19 (mark 80%). That passes.", "SrTiO₃'s permittivity between ±1 MV/cm at room temperature, from a fit that is probably extrapolated, and which of two directions in rutile a field lowers more, in r²SCAN+rVV10, PBEsol and the LDA: 1 value is off by 39%, 54% and 17%, or with signs 39%, 54% and 17% (mark 30%); the sign is right in 1, 1 and 1 of 1 (mark 100%). That misses.", "Undoped oxides' soft modes at room temperature, in r²SCAN+rVV10, PBEsol and the LDA: 11 values are off by a mean 17%, 27% and 15%, or with signs −14%, −27% and −9% (mark 15%). That misses.", "Undoped oxides' lattice constants at room temperature, in r²SCAN+rVV10, PBEsol and the LDA: 12 values are off by a mean 0.2%, 0.3% and 1.2%, or with signs −0.2%, −0.3% and −1.2% (mark 0.5%). That passes.", "Undoped oxides' optical permittivity, which for the first method is PBEsol's on its structure, in r²SCAN+rVV10, PBEsol and the LDA: 7 values are off by a mean 15%, 16% and 15%, or with signs 15%, 16% and 15% (mark 10%). That misses.", "Undoped oxides' gaps, mostly optical ones, in HSE06, the dielectric-dependent hybrid, r²SCAN+rVV10, PBEsol and the LDA: 18 values are off by a mean 8%, 6%, 29%, 42% and 40%, or with signs −2.6%, 3.0%, −29%, −42% and −40% (mark 10%); 11 changes are off by 38%, 20%, 38%, 48% and 43% of their mean size (mark 50%); the sign is right in 10, 11, 10, 9 and 10 of 11 (mark 80%). That passes.", "Undoped CaTiO₃'s permittivity in r²SCAN+rVV10 is about 290 to 590 along its axes, against a measured 170 at room temperature (quoted by Železný and others).", "A ferroelectric cell's permittivity is that of one frozen domain. So a dopant or strain that makes it more polar can lower it here, and yet raise it at room temperature, by bringing the Curie point nearer. No such permittivity has a check against measurements.", "A finer k-mesh moved a soft mode's force constant by up to 0.1 eV/Å² in rutile, anatase and SrTiO₃, which is about 3% of a permittivity of 100, and 30% of one of 1,000. Equivalent axes can differ by as much. Four cases were repeated whole on finer meshes, which moved their gaps by under 1%.", "In the first 63 repeats in Quantum ESPRESSO, with other potentials, PBEsol's 1/ε differed by a median 3%. Soft crystals differed more: KTaO₃'s permittivity was about 330 here and 2,500 there, and BaO's 109 and 75.", "A doped cell is one arrangement, and not an average over them. So the arrangement, and the cell's shape, can decide the sign of a change, and of a trend with the share.", "The learned potential slightly favours polar forms. Of the first 135 cells that were searched again from another seed, two ended lower, by 1 and 4 meV per formula unit. "], "doubts": ["Some of these results are doubtful; see the notes after them."], "static_permittivity_along_a_b_c": {"r²SCAN+rVV10": [118, 94.3, 158], "PBEsol": [92.3, 96.8, 164], "LDA": [184, 91.4, 138]}, "mean_static_permittivity": {"r²SCAN+rVV10": 123, "PBEsol": 118, "LDA": 138}, "principal_static_permittivities": {"r²SCAN+rVV10": [80.2, 116, 174], "PBEsol": [80.5, 92.0, 180], "LDA": [84.8, 136, 192]}, "optical_permittivity_along_a_b_c": {"PBEsol on the r²SCAN+rVV10 structure": [5.63, 5.58, 5.65], "PBEsol": [5.59, 5.54, 5.63], "LDA": [5.72, 5.7, 5.72]}, "along c (the most polarisable axis in PBEsol)": {"static_permittivity's_numerical_range": {"r²SCAN+rVV10": [144, 176], "PBEsol": [148, 185], "LDA": [127, 151]}, "permittivity_between_fields_of_±1_MV_per_cm": {"r²SCAN+rVV10": 134, "PBEsol": 139, "LDA": 115}, "polarisation_gained_in_each_field_uC_per_cm2": {"r²SCAN+rVV10": [14.52, 8.95], "PBEsol": [15.4, 9.09], "LDA": [11.29, 8.83]}, "energy_stored_in_each_field_J_per_cm3": {"r²SCAN+rVV10": [5.58, 3.97], "PBEsol": [6.12, 3.98], "LDA": [5.01, 4.0]}}, "soft_mode_along_a_b_c_per_cm": {"r²SCAN+rVV10": [94, 79, 79], "PBEsol": [119, 75, 75], "LDA": [63, 110, 87]}, "its_share_of_the_ions'_permittivity": {"r²SCAN+rVV10": [0.17, 0.33, 0.4], "PBEsol": [0.24, 0.46, 0.5], "LDA": [0.21, 0.15, 0.25]}, "the_cell's_lowest_and_highest_optical_vibration_per_cm": {"PBEsol": [75, 825]}, "gap_eV": {"r²SCAN+rVV10": 2.64, "PBEsol": 2.3, "LDA": 2.15, "HSE06": 3.77, "dielectric-dependent hybrid": 3.86}, "dielectric-dependent_hybrid's_share_of_exact_exchange": 0.178, "space_group": {"r²SCAN+rVV10": "P1, with a polar distortion", "PBEsol": "P1, with a polar distortion", "LDA": "P1, with a polar distortion"}, "a_b_c_A": {"r²SCAN+rVV10": [3.853, 3.865, 3.837], "PBEsol": [3.852, 3.864, 3.831], "LDA": [3.812, 3.819, 3.795]}, "angles_deg": {"r²SCAN+rVV10": [89.9, 89.8, 88.7], "PBEsol": [89.9, 89.8, 88.6], "LDA": [89.9, 89.8, 88.4]}, "volume_per_formula_unit_A3": {"r²SCAN+rVV10": 57.13, "PBEsol": 57.01, "LDA": 55.23}, "mean_polar_shift_of_Ti_along_a_b_c_A": {"r²SCAN+rVV10": [-0.036, 0.07, -0.018], "PBEsol": [-0.046, 0.077, -0.023], "LDA": [-0.019, 0.051, -0.01]}, "polarisation_of_the_ions'_shifts_by_formal_charges_uC_per_cm2": {"r²SCAN+rVV10": 8.8, "PBEsol": 10.2, "LDA": 6.1}, "mean_angle_at_the_anions_that_join_octahedra_deg": {"r²SCAN+rVV10": 151.7, "PBEsol": 151.2, "LDA": 150.6}, "what_explains_them_in_r²SCAN+rVV10": {"by_element": {"Ca": {"mean_bond_A": 2.451, "shortest_bond_A": 2.245, "coordination": 7.3, "largest_shift_A": 0.35, "mean_PBEsol_born_charge_along_a_b_c_e": [2.44, 2.49, 2.41]}, "Ti": {"mean_bond_A": 1.954, "shortest_bond_A": 1.859, "coordination": 5.8, "largest_shift_A": 0.12, "mean_PBEsol_born_charge_along_a_b_c_e": [6.35, 6.38, 6.48]}, "Ta": {"mean_bond_A": 1.974, "shortest_bond_A": 1.933, "coordination": 6.0, "largest_shift_A": 0.01, "mean_PBEsol_born_charge_along_a_b_c_e": [7.72, 6.39, 7.68]}, "In": {"mean_bond_A": 2.11, "shortest_bond_A": 2.104, "coordination": 6.0, "largest_shift_A": 0.01, "mean_PBEsol_born_charge_along_a_b_c_e": [4.07, 3.88, 4.02]}, "O": {"largest_shift_A": 0.62, "mean_PBEsol_born_charge_along_a_b_c_e": [-2.89, -2.85, -2.91]}}, "framework's_bonds": {"ideal": 48, "lost": 0, "new": 0}, "valence_edge": {"over_the_mean_potential_at_the_oxygen_cores_eV": 122.08, "elements'_shares": {"O": 0.87, "In": 0.08}}, "conduction_edge": {"over_the_mean_potential_at_the_oxygen_cores_eV": 124.72, "elements'_shares": {"Ti": 0.84, "Ta": 0.11}}}, "changes": {"from": "perovskite CaTiO₃, stress-free", "1000 over the mean static permittivity": {"r²SCAN+rVV10": 6.1, "PBEsol": 8.3, "LDA": 2.1, "methods_agree_on_the_sign": "yes", "note": "In PBEsol this change is only an estimate, since a direction in the cell that it's compared with is too flat to resolve. With a force constant of 0.02 eV/Å² there, 1000 over that cell's permittivity is 0.2, but it could be from 0 to 0.9."}, "the permittivity between fields of ±1 MV/cm along the most polarisable axis": {"r²SCAN+rVV10": -57.0, "PBEsol": -69.0, "LDA": -34.0, "methods_agree_on_the_sign": "yes"}, "the gap, in eV": {"r²SCAN+rVV10": -0.2, "PBEsol": -0.13, "LDA": -0.27, "HSE06": -0.2, "dielectric-dependent hybrid": 0.0, "methods_agree_on_the_sign": "too close to tell"}}, "r²SCAN+rVV10_structure": {"cell_A": [[7.705, 0.087, 0.011], [0.087, 7.73, 0.005], [0.011, 0.005, 7.675]], "fractional_positions": {"Ca": "0.9727 0.9726 0.0046; 0.0100 0.0258 0.4911; 0.9648 0.4862 0.0042; 0.0233 0.5247 0.4941; 0.4742 0.9763 0.0064; 0.5318 0.0148 0.4957; 0.4899 0.4778 0.0083; 0.5265 0.5340 0.4963", "Ti": "0.2466 0.2604 0.2537; 0.2420 0.7602 0.2475; 0.7444 0.2493 0.2452; 0.7466 0.2584 0.7471; 0.7456 0.7528 0.2488; 0.7537 0.7605 0.7455", "Ta": "0.2498 0.2490 0.7506", "In": "0.2500 0.7484 0.7514", "O": "0.2232 0.3123 0.0017; 0.0022 0.2870 0.2920; 0.2112 0.9999 0.2022; 0.2774 0.1846 0.5001; 0.9989 0.2972 0.7070; 0.1984 0.0116 0.8103; 0.3136 0.7128 0.0156; 0.0003 0.7097 0.2038; 0.2908 0.4913 0.3003; 0.1895 0.7836 0.4864; 0.9866 0.6936 0.7947; 0.3048 0.4850 0.6930; 0.7986 0.2248 0.0012; 0.5025 0.2095 0.2095; 0.7899 0.9995 0.2846; 0.7024 0.2732 0.5011; 0.5023 0.1978 0.7929; 0.8011 0.9990 0.7145; 0.7179 0.7923 0.0022; 0.5040 0.7889 0.2951; 0.7127 0.4980 0.2158; 0.7841 0.7064 0.4972; 0.5142 0.7984 0.7023; 0.7014 0.4927 0.7858"}}, "notes_on_the_results": {"doubts": ["In r²SCAN+rVV10, PBEsol and the LDA the cell is polar, so its permittivity may be a frozen ferroelectric's, and far from that at room temperature."]}, "run_times": ["a search with the learned potential PET-MAD (40 atoms): 205 s on 16 vCPUs (Intel Xeon).", "PBEsol relaxation in VASP, 4 runs (40 atoms): 311 to 466 s each on 32 vCPUs (AMD EPYC).", "PBEsol forces on displaced atoms in VASP, 13 runs (40 atoms): 1,115 to 2,343 s each on 32 vCPUs (AMD EPYC, Intel Xeon).", "r²SCAN+rVV10 relaxation in VASP (40 atoms): 1,202 s on 32 vCPUs (AMD EPYC).", "PBEsol permittivity and Born charges by perturbation theory in VASP, 2 runs (40 atoms): 2,238 to 2,772 s each on 32 vCPUs (AMD EPYC, Intel Xeon).", "r²SCAN+rVV10 forces on displaced atoms in VASP, 7 runs (40 atoms): 845 to 2,328 s each on 32 vCPUs (AMD EPYC, Intel Xeon).", "r²SCAN+rVV10 relaxation under constant forces in VASP, 6 runs (40 atoms): 1,132 to 1,705 s each on 32 vCPUs (AMD EPYC, Intel Xeon).", "r²SCAN+rVV10 levels on a fine mesh in VASP (40 atoms): 785 s on 32 vCPUs (Intel Xeon).", "PBEsol relaxation under constant forces in VASP, 2 runs (40 atoms): 605 to 999 s each on 32 vCPUs (AMD EPYC, Intel Xeon).", "PBEsol levels on a fine mesh in VASP, 2 runs (40 atoms): 656 to 825 s each on 32 vCPUs (AMD EPYC).", "LDA relaxation in VASP (40 atoms): 535 s on 32 vCPUs (AMD EPYC).", "LDA forces on displaced atoms in VASP, 3 runs (40 atoms): 1,049 to 1,504 s each on 32 vCPUs (Intel Xeon).", "LDA permittivity and Born charges by perturbation theory in VASP (40 atoms): 4,477 s on 32 vCPUs (Intel Xeon).", "LDA relaxation under constant forces in VASP, 2 runs (40 atoms): 445 to 552 s each on 32 vCPUs (AMD EPYC, Intel Xeon).", "LDA levels on a fine mesh in VASP (40 atoms): 334 s on 32 vCPUs (Intel Xeon).", "HSE06 single point in VASP (40 atoms): 3,140 s on 32 vCPUs (AMD EPYC).", "dielectric-dependent hybrid single point in VASP (40 atoms): 1,496 s on 32 vCPUs (AMD EPYC)."]}